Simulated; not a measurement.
{"formula": "LiCa3PtO6", "space_group": "R-3c", "property": "electric field gradients and quadrupole couplings", "method": {"name": "r²SCAN", "program": "dft", "known_error": "In our tests on 74 crystals, none a known magnet or with a U, 83 quadrupole couplings lay typically 10% from the measured ones, but small ones can be far off, and in four salts with nearly degenerate d orbitals Fe's Mössbauer splittings were mostly 1.6 to 3 times too large."}, "notes": ["The gradients are for atoms at rest. Vzz is the tensor's principal value of largest size. A coupling is the size of eQVzz/h, for the isotope's tabulated quadrupole moment Q (Stone, IAEA, INDC(NDS)-0833, 2021).", "Spin–orbit coupling is left out, which can move the gradients at and beside Pt. In our tests it moved some heavy elements' by next to nothing, and Bi's in Bi₂Se₃ by over half.", "The gradients are those of the magnetic state, whose order, uneven filling of the orbitals or slight distortion can give a site a gradient or an asymmetry that the structure's symmetry forbids. Where it makes a site's atoms differ, the largest is given. An NQR line leaves out the hyperfine field of that order, which would split it.", "The remaining notes are on the crystal's structure and ground state.", "Without a U, r²SCAN can turn an insulating oxide or halide with moments into a metal.", "The magnetic orders were compared without spin–orbit coupling, which is strong on Pt, and can change which is lowest.", "r²SCAN can give a metal moments that are too large, or that the real one lacks, and can choose the wrong order."], "caution": "Some of these results are doubtful; see the notes after them.", "values": {"sites": {"Li": {"Vzz_1e21_V_per_m2": -0.01}, "Ca": {"Vzz_1e21_V_per_m2": -1.47, "asymmetry": 0.32, "isotope": "43Ca", "quadrupole_coupling_size_MHz": 1.45, "highest_NQR_line_MHz": 0.308}, "Pt": {"Vzz_1e21_V_per_m2": null}, "O": {"Vzz_1e21_V_per_m2": 10.3, "asymmetry": 0.1, "isotope": "17O", "quadrupole_coupling_size_MHz": 6.39, "highest_NQR_line_MHz": 1.91}}}, "structure": {"cell": {"a": 9.205, "c": 10.772}, "sites": [["Li", "6a", 0, 0, 0.25], ["Ca", "18e", 0.3581, 0, 0.25], ["Pt", "6b", 0, 0, 0], ["O", "36f", 0.0286, 0.1866, 0.3928]], "relaxed_in": "r²SCAN", "starting_structure": "a guess, made by putting other elements into a known structure and scaling its cell"}, "ground_state": {"method": "r²SCAN", "program": "dft", "energy_above_hull_meV_per_atom": 0, "magnetic_order": "ferromagnetic"}, "notes_on_the_results": {"notes": ["In 10²¹ V/m², Vzz comes out as −5.61 (asymmetry 0.00) at Pt. That isn't given as a value, since it's what is left of large parts that cancel, on which our codes have disagreed.", "At Ca and O, a coarser mesh of k-points may change the gradient by up to a quarter, or by 0.04 × 10²¹ V/m² where it is small.", "At Li the asymmetry comes out as 0.00, with Vzz along c, and 7Li's coupling and highest NQR line as 0.0071 and 0.0035 MHz. Only Vzz is given as a value, and it shows only that the gradient is near zero, since in a metal so small a one may be mostly the k-mesh's noise.", "The remaining notes are on the crystal's structure and ground state.", "The Pt ions lie on a symmetry axis and, by a rough count from the net moment, may have their d level partly filled. Uniform strains that split it led to no clearly lower state, but no run started from a Jahn–Teller distortion that alternates from ion to ion. So r²SCAN could have missed a gap that needs such a distortion, or an order of the orbitals or charges.", "Spin–orbit coupling takes the ground state's largest spin moment from 0.32 to 0.21 μB."]}, "run_times": {"this_property": ["r²SCAN single point with electric field gradients, 2 runs (22 atoms, spin-polarised): 18 s (500 k-points) and 62 s (686 k-points) on 16 vCPUs."]}}